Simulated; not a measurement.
{"formula": "KCaCo2Cl8", "space_group": "P-1", "property": "refractive index and optical absorption", "method": {"name": "r²SCAN+U+rVV10 by independent particles, moved to HSE06's gap, without excitons, local fields, phonons or spin–orbit coupling", "program": "dft", "known_error": "We have no test on magnets, and in our tests on 54 other crystals with direct gaps over 1.2 eV, it missed the refractive index measured below the gap by 3% on average."}, "notes": ["HSE06 can hold up moments and open a false gap in a compound that is really a metal, as many with one d electron or a mixed valence are.", "The onsets share the error of HSE06's gap. In our tests on 44 magnetic insulators of 3d metals, HSE06 missed the measured gap, mostly an edge of absorption, by 0.7 eV on average, and was usually too wide.", "Coordinates of k are in the reciprocal axes of the conventional cell.", "The remaining notes are on the crystal's structure and ground state.", "In our tests on five chlorides and bromides, the gap in r²SCAN with a U was up to 1.5 eV too narrow.", "r²SCAN+U+rVV10 can choose the wrong magnetic order, or give one to a crystal that really has none.", "With a U, an order of the d orbitals can distort a crystal far more than it really does."], "caution": "Some of these results are doubtful; see the notes after them.", "values": {"refractive_index_at_long_wavelengths": 2.94, "electronic_permittivity": 8.67, "refractive_index_at_589_nm": 1.57, "refractive_index_at_589_nm_by_polarisation": {"at 20° from b": 1.39, "nearly perpendicular to the ab plane": 1.55, "at 12° from a": 1.76}, "birefringence_at_long_wavelengths": 2.174, "birefringence_at_589_nm": 0.363, "abbe_number": null, "onset_of_direct_absorption_at_1_per_μm_eV": 0.43, "onset_above_band_gap_eV": 0.04, "onset_of_direct_absorption_at_10_per_μm_eV": 0.47, "direct_absorption_at_589_nm_per_μm": 5.0, "efficiency_of_an_ideal_solar_cell_0.5_μm_thick_by_direct_absorption_percent": 7.9}, "structure": {"cell": {"a": 6.276, "b": 6.411, "c": 9.452, "alpha": 92.19, "beta": 106.15, "gamma": 119.2}, "sites": [["K", "1a", 0, 0, 0], ["Ca", "1g", 0, 0.5, 0.5], ["Co", "2i", 0.4917, 0.2446, 0.7557], ["Cl", "2i", 0.1039, 0.2117, 0.6808], ["Cl", "2i", 0.2221, 0.4241, 0.3074], ["Cl", "2i", 0.3691, 0.7094, 0.9975], ["Cl", "2i", 0.4622, 0.899, 0.6672]], "relaxed_in": "r²SCAN+U+rVV10 (U = 2.3 eV on Co)", "starting_structure": "a calculated one from the Alexandria database"}, "ground_state": {"method": "r²SCAN+U+rVV10", "program": "dft", "energy_above_hull_meV_per_atom": 98, "magnetic_order": "ferromagnetic", "kind_of_order_is_decided_in_this_method": false}, "notes_on_the_results": {"notes": ["Every transition is moved up by 0.24 eV, which makes the least direct gap 0.43 eV, as in HSE06. The band gap in HSE06 is 0.38 eV, and without phonons nothing is absorbed between the two.", "The transition across r²SCAN+U+rVV10's least direct gap, at the zone-boundary point k = (0, 0, 0.5), is weak: its Kane energy 2|p|²/m is 0.07 eV, as a mean over polarisations. No transition at that point up to 3.0 eV higher has a mean Kane energy of 1 eV. But absorption is strong just above that gap, so the transition across the least direct gap doesn't describe the edge.", "Some polarisation reaches 1 per μm at 0.43 eV, and at 0.51 eV all of them do, a spread of 0.08 eV. The first polarisation lies at 33° from c and the last nearly perpendicular to the bc plane, 90° apart.", "Up to 7 eV, the mean ε₂, smoothed by 0.1 eV, has 7 peaks, of which the lowest in energy and the most prominent are 14 at 0.5 eV, 1.2 at 1.4 eV, 0.61 at 3.5 eV and 0.92 at 4.5 eV.", "Light of 589 nm lies above the direct gap, so the index there is the real part of a complex one, which we haven't tested and which can change fast with the wavelength. The mean index rises by 0.0453 from 656 to 486 nm, for an Abbe number of 12.3, which doesn't count, since the crystal absorbs at or near those wavelengths.", "Sunlight (AM1.5G) offers 67.1 mA/cm² above the band gap of 0.38 eV, of which a film 500 nm thick on a mirror, with no reflection at its front, absorbs 60.8. With only the radiative loss of a perfect absorber with that gap, a film's efficiency would be 7.9%. That is as uncertain as the absorption near the edge.", "The shift exceeds the gap that it corrects, so the strength of the absorption near the edge is uncertain. Where that absorption is strong, the index is uncertain too, even at long wavelengths. In a magnet one shift for all transitions is crude, and those within an ion's own shell, which colour many such crystals, are missing.", "The remaining notes are on the crystal's structure and ground state.", "The crystal's relaxation began in space group R-3 with 12 atoms in the primitive cell, and didn't keep that symmetry.", "The magnetic order is undecided, since the lowest states are too close to rank with confidence."]}, "run_times": {"this_property": ["HSE06 single point, 2 runs (12 atoms, 32 k-points, spin-polarised): 93 to 97 s each on 16 vCPUs (Intel Xeon).", "PBEsol+U single point, 2 runs (12 atoms, 12 k-points, spin-polarised): 13 to 17 s each on 4 vCPUs (Intel Xeon).", "PBEsol+U search for the lowest filling of the orbitals (12 atoms, 12 k-points, spin-polarised, light settings): 2.0 min on 4 vCPUs (Intel Xeon).", "HSE06 single point with band energies (12 atoms, 32 k-points, bands at 7 k-points, spin-polarised): 76 s on 16 vCPUs (Intel Xeon).", "r²SCAN+U+rVV10 single point with independent-particle optics (12 atoms, 144 k-points, 72-point k-mesh for the optics, 130 bands, k·p interpolation between the k-points, spin-polarised): 1.7 min on 16 vCPUs (Intel Xeon).", "r²SCAN+U+rVV10 single point with independent-particle optics (12 atoms, 144 k-points, 1 k-point for the optics, 31 empty bands, spin-polarised): 2.0 min on 16 vCPUs (Intel Xeon).", "Together these used 2.3 vCPU-hours."]}}